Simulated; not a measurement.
{"material": "amorphous Si₀.₅Y₀.₅O₁.₂₇N₀.₃₂ on GaN", "family": "amorphous insulators on GaN and silicon carbide", "design": {"channel": "GaN", "host": "Y", "guest": "Si", "share": 0.5, "nitrogen": 0.2}, "what": "one periodic stack of amorphous Si₀.₅Y₀.₅O₁.₂₇N₀.₃₂ and GaN(0001), with two interfaces", "formula": "Ga120Y22H18N136O62Si22", "method": "Quenched from the melt with the learned potential PET-MAD, and partly relaxed in r²SCAN with the channel's inner planes held. The barriers use this stack's line-up, HSE06 edges for the channel, and dielectric-dependent PBE0 edges for the vibrating glass. The channel is two mirrored halves, whose backs are capped with hydrogen and face each other across a gap.", "check_against_measurements": {"summary": "Barriers for holes were compared with 18 photoemission values from three groups, mostly of simple oxides on GaN. A change of insulator within one group's values was 0.63 eV off, against 1.03 eV for predicting no change, but among the metal oxides alone it was hardly better than predicting no change. Barriers for electrons failed the same check (1.6 eV off, no better than no change), and oxynitrides, the interface's own dipole and the other properties are unchecked.", "properties": {"barrier for holes": {"bar": "missed, with an error in a change of 0.63 eV, where 0.5 was allowed and predicting no change gives 1.03", "least_change_taken_as_resolved": "0.65 eV"}}, "failed": {"barrier for electrons": "an error in a change of 1.63 eV, against a bar of 0.50 and 1.60 for predicting no change"}}, "known_limit": "Against 12 measured cases on GaN and SiC, ten of this method's conduction edges were within about 0.8 eV, as often high as low. MgO's was about 3 eV too low, and that of an oxide of Al and Ti 1.5 eV too high. So a change in the barrier for electrons between insulators was no better than predicting none.", "caveats": ["By our own rule, a cell is partly crystallised if its cations' strongest Bragg peak is over half a perfect crystal's. Glassy ones have 0.15 to 0.4 of it, and some lie between.", "The hybrid's gaps of these glasses can miss those of real films by about 2 eV either way. Silica's is 9.9 eV against a measured 8.9 (Afanas'ev and Stesmans, 2000), and MgO's barriers on GaN are 2.3 eV for holes and 0.1 for electrons, against a measured 1.2 and 2.8 (Supardan and colleagues, 2019)."], "against_photoemission": "This very pair wasn't compared. In the check's SiO₂ on GaN, the barrier for holes is within 0.1 eV of the median of 2 series of measurements (whose values span 1.2 eV). Nitrogen moves the valence edge, and this design may miss by another amount.", "quench_ps": 13.8, "partly_crystallised": false, "strongest_bragg_peak_of_the_cations": 0.234, "barriers_ev": {"electrons": 2.368, "holes": 0.224}, "r2scan_gap_at_one_k_point_ev": 1.884, "largest_force_left_ev_angstrom": 0.294, "structure_from_learned_potential": {"lattice_angstrom": [[9.567, 5.524, 0.0], [-9.567, 5.524, 0.0], [0.0, 0.0, 46.298]], "sites_fractional": [["Ga", 0.9957, 0.4948, 0.6018], ["Ga", 0.164, 0.8247, 0.6062], ["Ga", 0.0044, 0.9959, 0.606], ["Ga", 0.1694, 0.3278, 0.6072], ["Ga", 0.3275, 0.6584, 0.6063], ["Ga", 0.3331, 0.1623, 0.6013], ["Ga", 0.5035, 0.4998, 0.608], ["Ga", 0.6636, 0.8266, 0.6064], ["Ga", 0.4982, 0.9974, 0.6063], ["Ga", 0.6597, 0.3263, 0.6107], ["Ga", 0.8327, 0.6635, 0.6035], ["Ga", 0.833, 0.1716, 0.6065], ["N", 0.1638, 0.6624, 0.5906], ["N", 0.3297, 0.9908, 0.5918], ["N", 0.1652, 0.1624, 0.5904], ["N", 0.3351, 0.4952, 0.5931], ["N", 0.4974, 0.8292, 0.593], ["N", 0.5021, 0.3331, 0.593], ["N", 0.6659, 0.6645, 0.591], ["N", 0.8336, 0.9999, 0.5944], ["N", 0.6642, 0.1656, 0.5931], ["N", 0.8242, 0.4907, 0.5925], ["N", 0.0017, 0.8296, 0.5917], ["N", 0.0032, 0.3299, 0.5921], ["Ga", 0.1672, 0.6671, 0.5491], ["Ga", 0.3328, 0.9977, 0.5495], ["Ga", 0.1658, 0.1665, 0.5491], ["Ga", 0.3339, 0.4991, 0.5506], ["Ga", 0.4997, 0.8328, 0.5504], ["Ga", 0.5022, 0.3351, 0.5504], ["Ga", 0.6658, 0.6663, 0.5496], ["Ga", 0.8334, 1.0, 0.5508], ["Ga", 0.6663, 0.1673, 0.5506], ["Ga", 0.8307, 0.4979, 0.5499], ["Ga", 0.0009, 0.8334, 0.5496], ["Ga", 0.001, 0.332, 0.5497], ["N", 0.0, 0.5, 0.5361], ["N", 0.1667, 0.8333, 0.5361], ["N", 0.0, 0.0, 0.5361], ["N", 0.1667, 0.3333, 0.5361], ["N", 0.3333, 0.6667, 0.5361], ["N", 0.3333, 0.1667, 0.5361], ["N", 0.5, 0.5, 0.5361], ["N", 0.6667, 0.8333, 0.5361], ["N", 0.5, 0.0, 0.5361], ["N", 0.6667, 0.3333, 0.5361], ["N", 0.8333, 0.6667, 0.5361], ["N", 0.8333, 0.1667, 0.5361], ["Ga", 0.0, 0.5, 0.4938], ["Ga", 0.1667, 0.8333, 0.4938], ["Ga", 0.0, 0.0, 0.4938], ["Ga", 0.1667, 0.3333, 0.4938], ["Ga", 0.3333, 0.6667, 0.4938], ["Ga", 0.3333, 0.1667, 0.4938], ["Ga", 0.5, 0.5, 0.4938], ["Ga", 0.6667, 0.8333, 0.4938], ["Ga", 0.5, 0.0, 0.4938], ["Ga", 0.6667, 0.3333, 0.4938], ["Ga", 0.8333, 0.6667, 0.4938], ["Ga", 0.8333, 0.1667, 0.4938], ["N", 0.1667, 0.6667, 0.48], ["N", 0.3333, 1.0, 0.48], ["N", 0.1667, 0.1667, 0.48], ["N", 0.3333, 0.5, 0.48], ["N", 0.5, 0.8333, 0.48], ["N", 0.5, 0.3333, 0.48], ["N", 0.6667, 0.6667, 0.48], ["N", 0.8333, 1.0, 0.48], ["N", 0.6667, 0.1667, 0.48], ["N", 0.8333, 0.5, 0.48], ["N", 0.0, 0.8333, 0.48], ["N", 1.0, 0.3333, 0.48], ["Ga", 0.1667, 0.6667, 0.4377], ["Ga", 0.3333, 1.0, 0.4377], ["Ga", 0.1667, 0.1667, 0.4377], ["Ga", 0.3333, 0.5, 0.4377], ["Ga", 0.5, 0.8333, 0.4377], ["Ga", 0.5, 0.3333, 0.4377], ["Ga", 0.6667, 0.6667, 0.4377], ["Ga", 0.8333, 1.0, 0.4377], ["Ga", 0.6667, 0.1667, 0.4377], ["Ga", 0.8333, 0.5, 0.4377], ["Ga", 0.0, 0.8333, 0.4377], ["Ga", 1.0, 0.3333, 0.4377], ["N", 0.0, 0.5, 0.4239], ["N", 0.1667, 0.8333, 0.4239], ["N", 0.0, 0.0, 0.4239], ["N", 0.1667, 0.3333, 0.4239], ["N", 0.3333, 0.6667, 0.4239], ["N", 0.3333, 0.1667, 0.4239], ["N", 0.5, 0.5, 0.4239], ["N", 0.6667, 0.8333, 0.4239], ["N", 0.5, 0.0, 0.4239], ["N", 0.6667, 0.3333, 0.4239], ["N", 0.8333, 0.6667, 0.4239], ["N", 0.8333, 0.1667, 0.4239], ["Ga", 0.0, 0.5, 0.3816], ["Ga", 0.1667, 0.8333, 0.3816], ["Ga", 0.0, 0.0, 0.3816], ["Ga", 0.1667, 0.3333, 0.3816], ["Ga", 0.3333, 0.6667, 0.3816], ["Ga", 0.3333, 0.1667, 0.3816], ["Ga", 0.5, 0.5, 0.3816], ["Ga", 0.6667, 0.8333, 0.3816], ["Ga", 0.5, 0.0, 0.3816], ["Ga", 0.6667, 0.3333, 0.3816], ["Ga", 0.8333, 0.6667, 0.3816], ["Ga", 0.8333, 0.1667, 0.3816], ["N", 0.1667, 0.6667, 0.3678], ["N", 0.3333, 1.0, 0.3678], ["N", 0.1667, 0.1667, 0.3678], ["N", 0.3333, 0.5, 0.3678], ["N", 0.5, 0.8333, 0.3678], ["N", 0.5, 0.3333, 0.3678], ["N", 0.6667, 0.6667, 0.3678], ["N", 0.8333, 1.0, 0.3678], ["N", 0.6667, 0.1667, 0.3678], ["N", 0.8333, 0.5, 0.3678], ["N", 0.0, 0.8333, 0.3678], ["N", 1.0, 0.3333, 0.3678], ["H", 0.3333, 1.0, 0.3458], ["H", 0.1667, 0.1667, 0.3458], ["H", 0.3333, 0.5, 0.3458], ["H", 0.5, 0.8333, 0.3458], ["H", 0.6667, 0.6667, 0.3458], ["H", 0.6667, 0.1667, 0.3458], ["H", 0.8333, 0.5, 0.3458], ["H", 0.0, 0.8333, 0.3458], ["H", 1.0, 0.3333, 0.3458], ["Ga", 0.9997, 0.5, 0.9996], ["Ga", 0.1583, 0.833, 0.9995], ["Ga", 0.0032, 0.0073, 0.0022], ["Ga", 0.169, 0.3385, 0.9994], ["Ga", 0.3311, 0.6702, 0.002], ["Ga", 0.3467, 0.172, 0.0014], ["Ga", 0.4991, 0.5014, 0.003], ["Ga", 0.667, 0.8327, 0.0003], ["Ga", 0.5016, 0.9996, 0.0027], ["Ga", 0.6527, 0.3224, 0.9981], ["Ga", 0.8314, 0.6768, 0.9969], ["Ga", 0.833, 0.168, 0.0003], ["N", 0.1621, 0.6694, 0.014], ["N", 0.3311, 0.998, 0.0128], ["N", 0.1772, 0.1753, 0.013], ["N", 0.3322, 0.5035, 0.0145], ["N", 0.4999, 0.8342, 0.0152], ["N", 0.5017, 0.3371, 0.0162], ["N", 0.6647, 0.6679, 0.0147], ["N", 0.8322, 0.0008, 0.0138], ["N", 0.6649, 0.1674, 0.0145], ["N", 0.8267, 0.4984, 0.0093], ["N", 0.999, 0.8373, 0.0153], ["N", 0.0016, 0.3349, 0.0142], ["Ga", 0.1656, 0.6671, 0.0562], ["Ga", 0.3321, 0.999, 0.0562], ["Ga", 0.1685, 0.1686, 0.056], ["Ga", 0.3329, 0.5001, 0.0565], ["Ga", 0.5004, 0.8331, 0.0569], ["Ga", 0.5008, 0.3339, 0.0574], ["Ga", 0.6675, 0.6674, 0.0563], ["Ga", 0.8327, 0.9998, 0.0561], ["Ga", 0.6671, 0.1676, 0.0564], ["Ga", 0.8319, 0.5002, 0.0543], ["Ga", 0.9996, 0.8331, 0.0564], ["Ga", 0.0006, 0.3337, 0.056], ["N", 0.0, 0.5, 0.0699], ["N", 0.1667, 0.8333, 0.0699], ["N", 0.0, 0.0, 0.0699], ["N", 0.1667, 0.3333, 0.0699], ["N", 0.3333, 0.6667, 0.0699], ["N", 0.3333, 0.1667, 0.0699], ["N", 0.5, 0.5, 0.0699], ["N", 0.6667, 0.8333, 0.0699], ["N", 0.5, 0.0, 0.0699], ["N", 0.6667, 0.3333, 0.0699], ["N", 0.8333, 0.6667, 0.0699], ["N", 0.8333, 0.1667, 0.0699], ["Ga", 0.0, 0.5, 0.1122], ["Ga", 0.1667, 0.8333, 0.1122], ["Ga", 0.0, 0.0, 0.1122], ["Ga", 0.1667, 0.3333, 0.1122], ["Ga", 0.3333, 0.6667, 0.1122], ["Ga", 0.3333, 0.1667, 0.1122], ["Ga", 0.5, 0.5, 0.1122], ["Ga", 0.6667, 0.8333, 0.1122], ["Ga", 0.5, 0.0, 0.1122], ["Ga", 0.6667, 0.3333, 0.1122], ["Ga", 0.8333, 0.6667, 0.1122], ["Ga", 0.8333, 0.1667, 0.1122], ["N", 0.1667, 0.6667, 0.126], ["N", 0.3333, 1.0, 0.126], ["N", 0.1667, 0.1667, 0.126], ["N", 0.3333, 0.5, 0.126], ["N", 0.5, 0.8333, 0.126], ["N", 0.5, 0.3333, 0.126], ["N", 0.6667, 0.6667, 0.126], ["N", 0.8333, 1.0, 0.126], ["N", 0.6667, 0.1667, 0.126], ["N", 0.8333, 0.5, 0.126], ["N", 0.0, 0.8333, 0.126], ["N", 1.0, 0.3333, 0.126], ["Ga", 0.1667, 0.6667, 0.1683], ["Ga", 0.3333, 1.0, 0.1683], ["Ga", 0.1667, 0.1667, 0.1683], ["Ga", 0.3333, 0.5, 0.1683], ["Ga", 0.5, 0.8333, 0.1683], ["Ga", 0.5, 0.3333, 0.1683], ["Ga", 0.6667, 0.6667, 0.1683], ["Ga", 0.8333, 1.0, 0.1683], ["Ga", 0.6667, 0.1667, 0.1683], ["Ga", 0.8333, 0.5, 0.1683], ["Ga", 0.0, 0.8333, 0.1683], ["Ga", 1.0, 0.3333, 0.1683], ["N", 0.0, 0.5, 0.1821], ["N", 0.1667, 0.8333, 0.1821], ["N", 0.0, 0.0, 0.1821], ["N", 0.1667, 0.3333, 0.1821], ["N", 0.3333, 0.6667, 0.1821], ["N", 0.3333, 0.1667, 0.1821], ["N", 0.5, 0.5, 0.1821], ["N", 0.6667, 0.8333, 0.1821], ["N", 0.5, 0.0, 0.1821], ["N", 0.6667, 0.3333, 0.1821], ["N", 0.8333, 0.6667, 0.1821], ["N", 0.8333, 0.1667, 0.1821], ["Ga", 0.0, 0.5, 0.2244], ["Ga", 0.1667, 0.8333, 0.2244], ["Ga", 0.0, 0.0, 0.2244], ["Ga", 0.1667, 0.3333, 0.2244], ["Ga", 0.3333, 0.6667, 0.2244], ["Ga", 0.3333, 0.1667, 0.2244], ["Ga", 0.5, 0.5, 0.2244], ["Ga", 0.6667, 0.8333, 0.2244], ["Ga", 0.5, 0.0, 0.2244], ["Ga", 0.6667, 0.3333, 0.2244], ["Ga", 0.8333, 0.6667, 0.2244], ["Ga", 0.8333, 0.1667, 0.2244], ["N", 0.1667, 0.6667, 0.2382], ["N", 0.3333, 1.0, 0.2382], ["N", 0.1667, 0.1667, 0.2382], ["N", 0.3333, 0.5, 0.2382], ["N", 0.5, 0.8333, 0.2382], ["N", 0.5, 0.3333, 0.2382], ["N", 0.6667, 0.6667, 0.2382], ["N", 0.8333, 1.0, 0.2382], ["N", 0.6667, 0.1667, 0.2382], ["N", 0.8333, 0.5, 0.2382], ["N", 0.0, 0.8333, 0.2382], ["N", 1.0, 0.3333, 0.2382], ["H", 0.3333, 1.0, 0.2602], ["H", 0.1667, 0.1667, 0.2602], ["H", 0.3333, 0.5, 0.2602], ["H", 0.5, 0.8333, 0.2602], ["H", 0.6667, 0.6667, 0.2602], ["H", 0.6667, 0.1667, 0.2602], ["H", 0.8333, 0.5, 0.2602], ["H", 0.0, 0.8333, 0.2602], ["H", 1.0, 0.3333, 0.2602], ["O", 0.0237, 0.4363, 0.7527], ["Y", 0.1531, 0.0785, 0.8362], ["O", 0.1607, 0.3214, 0.7233], ["Si", 0.1408, 0.6274, 0.6563], ["N", 0.6477, 0.4598, 0.921], ["N", 0.6255, 0.9156, 0.8481], ["Y", 0.45, 0.1301, 0.6752], ["Si", 0.4721, 0.8182, 0.9481], ["N", 0.8041, 0.437, 0.7199], ["Si", 0.8557, 0.3486, 0.741], ["Y", 0.1324, 0.9179, 0.7627], ["N", 0.8341, 0.7527, 0.9608], ["Si", 0.9917, 0.8772, 0.95], ["Si", 0.7791, 0.9739, 0.8303], ["N", 0.3234, 0.6776, 0.9604], ["O", 0.846, 0.2161, 0.7173], ["O", 0.7443, 0.8541, 0.8045], ["Si", 0.7861, 0.5305, 0.8987], ["Y", 0.012, 0.2914, 0.8527], ["Y", 0.4607, 0.3852, 0.8771], ["N", 0.2332, 0.138, 0.691], ["O", 0.1489, 0.1156, 0.7482], ["O", 0.1683, 0.6936, 0.8741], ["Si", 0.5059, 0.102, 0.9372], ["O", 0.4089, 0.7502, 0.8125], ["Si", 0.4308, 0.0909, 0.7905], ["O", 0.1162, 0.8375, 0.96], ["N", 0.8569, 0.029, 0.7583], ["O", 0.4866, 0.9991, 0.6464], ["Y", 0.1703, 0.8226, 0.9124], ["O", 0.6471, 0.3028, 0.6519], ["Y", 0.7432, 0.2554, 0.8128], ["O", 0.4853, 0.8279, 0.9134], ["Si", 0.486, 0.8986, 0.8292], ["O", 0.9031, 0.9881, 0.8526], ["O", 0.5156, 0.8619, 0.7509], ["O", 0.9671, 0.0739, 0.7046], ["O", 0.9943, 0.503, 0.6418], ["O", 0.8381, 0.1903, 0.6471], ["O", 0.2452, 0.7353, 0.7485], ["O", 0.1806, 0.2901, 0.646], ["O", 0.1007, 0.5791, 0.6898], ["O", 0.1803, 0.3723, 0.9588], ["O", 0.6052, 0.8116, 0.9616], ["O", 0.3705, 0.2879, 0.9232], ["Y", 0.5213, 0.6662, 0.7868], ["Y", 0.2147, 0.542, 0.7234], ["Si", 0.385, 0.8897, 0.7399], ["O", 0.5524, 0.5274, 0.6471], ["Y", 0.8994, 0.3191, 0.9294], ["O", 0.8232, 0.1784, 0.9623], ["Y", 0.3458, 0.6461, 0.8797], ["O", 0.7772, 0.2576, 0.7685], ["Si", 0.1885, 0.1533, 0.6564], ["O", 0.151, 0.2649, 0.8178], ["N", 0.6646, 0.8114, 0.648], ["O", 0.7645, 0.8465, 0.9046], ["O", 0.9733, 0.4101, 0.8191], ["O", 0.2842, 0.0464, 0.8071], ["O", 0.6426, 0.7236, 0.7454], ["O", 0.5723, 0.2714, 0.8647], ["Si", 0.2873, 0.4267, 0.8171], ["Y", 0.0576, 0.2352, 0.7742], ["O", 0.1785, 0.5129, 0.913], ["O", 0.369, 0.8965, 0.8514], ["Y", 0.8938, 0.8078, 0.8773], ["O", 0.0455, 0.9344, 0.9161], ["N", 0.4448, 0.4386, 0.8243], ["O", 0.4973, 0.9741, 0.9607], ["O", 0.8316, 0.6829, 0.6432], ["Si", 0.683, 0.2516, 0.8827], ["O", 0.1389, 0.7761, 0.6479], ["Y", 0.4686, 0.815, 0.6679], ["O", 0.624, 0.5325, 0.7792], ["Y", 0.6362, 0.6678, 0.9305], ["N", 0.0318, 0.0048, 0.6472], ["N", 0.6458, 0.1591, 0.9143], ["O", 0.5291, 0.0328, 0.8076], ["Y", 0.1426, 0.5831, 0.7939], ["N", 0.3758, 0.0144, 0.7581], ["O", 0.7371, 0.5861, 0.8709], ["Si", 0.872, 0.9135, 0.7797], ["N", 0.293, 0.6459, 0.646], ["O", 0.7674, 0.198, 0.8622], ["O", 0.4097, 0.9286, 0.7048], ["O", 0.3572, 0.0176, 0.9217], ["O", 0.505, 0.4799, 0.9636], ["Y", 0.1408, 0.1798, 0.9187], ["O", 0.8919, 0.7842, 0.7702], ["Si", 0.8381, 0.0658, 0.7253], ["Y", 0.0037, 0.8208, 0.6771], ["O", 0.2157, 0.2232, 0.8736], ["O", 0.9323, 0.6654, 0.9084], ["O", 0.825, 0.4074, 0.8915], ["O", 0.4713, 0.5679, 0.8957], ["O", 0.015, 0.7977, 0.722], ["O", 0.0199, 0.0088, 0.7966], ["O", 0.855, 0.1291, 0.8159], ["Si", 0.5319, 0.4019, 0.7992], ["O", 0.6977, 0.9395, 0.7075], ["O", 0.3233, 0.15, 0.641], ["O", 0.1272, 0.8941, 0.8629], ["O", 0.1353, 0.7512, 0.8168], ["N", 0.5433, 0.2634, 0.7956], ["Si", 0.6873, 0.6714, 0.6579], ["O", 0.958, 0.1987, 0.9017], ["O", 0.041, 0.5035, 0.9597], ["N", 0.519, 0.2312, 0.9631], ["O", 0.7515, 0.699, 0.6909], ["O", 0.4491, 0.6905, 0.7075], ["N", 0.2807, 0.4889, 0.7838], ["Si", 0.1926, 0.5217, 0.9474], ["Y", 0.7141, 0.0014, 0.8934], ["Si", 0.1956, 0.8048, 0.8484], ["O", 0.0398, 0.0352, 0.9628], ["Si", 0.5113, 0.3622, 0.9426], ["O", 0.2396, 0.4894, 0.8447], ["Y", 0.8461, 0.0168, 0.6623], ["Si", 0.1443, 0.1703, 0.7159], ["Y", 0.8434, 0.3659, 0.6756], ["Y", 0.7912, 0.6335, 0.7344], ["Si", 0.5797, 0.8, 0.727]]}, "structure_after_r2scan": {"lattice_angstrom": [[9.567, 5.524, 0.0], [-9.567, 5.524, 0.0], [0.0, 0.0, 46.298]], "sites_fractional": [["Ga", 0.9988, 0.4962, 0.6016], ["Ga", 0.1664, 0.8266, 0.6059], ["Ga", 0.0068, 0.9979, 0.6062], ["Ga", 0.1728, 0.3289, 0.6075], ["Ga", 0.33, 0.6599, 0.6062], ["Ga", 0.3353, 0.1634, 0.6016], ["Ga", 0.5073, 0.5019, 0.6082], ["Ga", 0.6681, 0.8288, 0.6066], ["Ga", 0.5004, 0.9984, 0.6062], ["Ga", 0.6621, 0.327, 0.6103], ["Ga", 0.8363, 0.6652, 0.6037], ["Ga", 0.8355, 0.1718, 0.6064], ["N", 0.1665, 0.6641, 0.5904], ["N", 0.3323, 0.9926, 0.5916], ["N", 0.1682, 0.1642, 0.5904], ["N", 0.3381, 0.4964, 0.5933], ["N", 0.5007, 0.8304, 0.593], ["N", 0.5042, 0.3343, 0.593], ["N", 0.6693, 0.6658, 0.591], ["N", 0.8364, 0.0013, 0.5938], ["N", 0.6667, 0.1665, 0.5928], ["N", 0.8271, 0.4921, 0.5924], ["N", 0.0043, 0.8315, 0.5915], ["N", 0.0062, 0.331, 0.5922], ["Ga", 0.1675, 0.6674, 0.5491], ["Ga", 0.3329, 0.9979, 0.5496], ["Ga", 0.1661, 0.1667, 0.5493], ["Ga", 0.3342, 0.4991, 0.5508], ["Ga", 0.5002, 0.833, 0.5506], ["Ga", 0.5024, 0.3354, 0.5505], ["Ga", 0.6662, 0.6665, 0.5497], ["Ga", 0.8336, 0.0001, 0.5509], ["Ga", 0.6666, 0.1674, 0.5506], ["Ga", 0.8308, 0.4981, 0.5501], ["Ga", 0.0011, 0.8337, 0.5497], ["Ga", 0.0014, 0.332, 0.5499], ["N", 0.0, 0.5, 0.5361], ["N", 0.1667, 0.8333, 0.5361], ["N", 0.0, 0.0, 0.5361], ["N", 0.1667, 0.3333, 0.5361], ["N", 0.3333, 0.6667, 0.5361], ["N", 0.3333, 0.1667, 0.5361], ["N", 0.5, 0.5, 0.5361], ["N", 0.6667, 0.8333, 0.5361], ["N", 0.5, 0.0, 0.5361], ["N", 0.6667, 0.3333, 0.5361], ["N", 0.8333, 0.6667, 0.5361], ["N", 0.8333, 0.1667, 0.5361], ["Ga", 0.0, 0.5, 0.4938], ["Ga", 0.1667, 0.8333, 0.4938], ["Ga", 0.0, 0.0, 0.4938], ["Ga", 0.1667, 0.3333, 0.4938], ["Ga", 0.3333, 0.6667, 0.4938], ["Ga", 0.3333, 0.1667, 0.4938], ["Ga", 0.5, 0.5, 0.4938], ["Ga", 0.6667, 0.8333, 0.4938], ["Ga", 0.5, 0.0, 0.4938], ["Ga", 0.6667, 0.3333, 0.4938], ["Ga", 0.8333, 0.6667, 0.4938], ["Ga", 0.8333, 0.1667, 0.4938], ["N", 0.1667, 0.6667, 0.48], ["N", 0.3333, 1.0, 0.48], ["N", 0.1667, 0.1667, 0.48], ["N", 0.3333, 0.5, 0.48], ["N", 0.5, 0.8333, 0.48], ["N", 0.5, 0.3333, 0.48], ["N", 0.6667, 0.6667, 0.48], ["N", 0.8333, 1.0, 0.48], ["N", 0.6667, 0.1667, 0.48], ["N", 0.8333, 0.5, 0.48], ["N", 0.0, 0.8333, 0.48], ["N", 1.0, 0.3333, 0.48], ["Ga", 0.1667, 0.6667, 0.4377], ["Ga", 0.3333, 1.0, 0.4377], ["Ga", 0.1667, 0.1667, 0.4377], ["Ga", 0.3333, 0.5, 0.4377], ["Ga", 0.5, 0.8333, 0.4377], ["Ga", 0.5, 0.3333, 0.4377], ["Ga", 0.6667, 0.6667, 0.4377], ["Ga", 0.8333, 1.0, 0.4377], ["Ga", 0.6667, 0.1667, 0.4377], ["Ga", 0.8333, 0.5, 0.4377], ["Ga", 0.0, 0.8333, 0.4377], ["Ga", 1.0, 0.3333, 0.4377], ["N", 0.0, 0.5, 0.4239], ["N", 0.1667, 0.8333, 0.4239], ["N", 0.0, 0.0, 0.4239], ["N", 0.1667, 0.3333, 0.4239], ["N", 0.3333, 0.6667, 0.4239], ["N", 0.3333, 0.1667, 0.4239], ["N", 0.5, 0.5, 0.4239], ["N", 0.6667, 0.8333, 0.4239], ["N", 0.5, 0.0, 0.4239], ["N", 0.6667, 0.3333, 0.4239], ["N", 0.8333, 0.6667, 0.4239], ["N", 0.8333, 0.1667, 0.4239], ["Ga", 0.0, 0.5, 0.3816], ["Ga", 0.1667, 0.8333, 0.3816], ["Ga", 0.0, 0.0, 0.3816], ["Ga", 0.1667, 0.3333, 0.3816], ["Ga", 0.3333, 0.6667, 0.3816], ["Ga", 0.3333, 0.1667, 0.3816], ["Ga", 0.5, 0.5, 0.3816], ["Ga", 0.6667, 0.8333, 0.3816], ["Ga", 0.5, 0.0, 0.3816], ["Ga", 0.6667, 0.3333, 0.3816], ["Ga", 0.8333, 0.6667, 0.3816], ["Ga", 0.8333, 0.1667, 0.3816], ["N", 0.1667, 0.6667, 0.3678], ["N", 0.3333, 1.0, 0.3678], ["N", 0.1667, 0.1667, 0.3678], ["N", 0.3333, 0.5, 0.3678], ["N", 0.5, 0.8333, 0.3678], ["N", 0.5, 0.3333, 0.3678], ["N", 0.6667, 0.6667, 0.3678], ["N", 0.8333, 1.0, 0.3678], ["N", 0.6667, 0.1667, 0.3678], ["N", 0.8333, 0.5, 0.3678], ["N", 0.0, 0.8333, 0.3678], ["N", 1.0, 0.3333, 0.3678], ["H", 0.3333, 1.0, 0.3458], ["H", 0.1667, 0.1667, 0.3458], ["H", 0.3333, 0.5, 0.3458], ["H", 0.5, 0.8333, 0.3458], ["H", 0.6667, 0.6667, 0.3458], ["H", 0.6667, 0.1667, 0.3458], ["H", 0.8333, 0.5, 0.3458], ["H", 0.0, 0.8333, 0.3458], ["H", 1.0, 0.3333, 0.3458], ["Ga", 0.9988, 0.5009, 0.9996], ["Ga", 0.1574, 0.8332, 0.9988], ["Ga", 0.0033, 0.0083, 0.002], ["Ga", 0.1684, 0.34, 0.999], ["Ga", 0.3309, 0.6713, 0.0017], ["Ga", 0.3476, 0.1729, 0.9999], ["Ga", 0.4988, 0.502, 0.0028], ["Ga", 0.6667, 0.8335, 0.9998], ["Ga", 0.5006, 0.9999, 0.0023], ["Ga", 0.6511, 0.3225, 0.9982], ["Ga", 0.831, 0.6785, 0.9967], ["Ga", 0.8322, 0.1695, 0.0001], ["N", 0.1617, 0.6703, 0.014], ["N", 0.3305, 0.9986, 0.0124], ["N", 0.1778, 0.177, 0.0126], ["N", 0.3321, 0.5044, 0.0143], ["N", 0.4998, 0.8352, 0.0151], ["N", 0.5005, 0.3374, 0.0162], ["N", 0.6643, 0.6689, 0.0146], ["N", 0.8321, 0.0019, 0.0135], ["N", 0.6634, 0.1673, 0.0145], ["N", 0.826, 0.4989, 0.0094], ["N", 0.9995, 0.8385, 0.0151], ["N", 0.0014, 0.336, 0.0141], ["Ga", 0.1655, 0.6674, 0.056], ["Ga", 0.3319, 0.9992, 0.0558], ["Ga", 0.1691, 0.1691, 0.0556], ["Ga", 0.3328, 0.5002, 0.0563], ["Ga", 0.5003, 0.8333, 0.0567], ["Ga", 0.5004, 0.3338, 0.0572], ["Ga", 0.6673, 0.6675, 0.0561], ["Ga", 0.8326, 0.9999, 0.0559], ["Ga", 0.6668, 0.1675, 0.0563], ["Ga", 0.8316, 0.5001, 0.0542], ["Ga", 0.9996, 0.8332, 0.0562], ["Ga", 0.0006, 0.3339, 0.0559], ["N", 0.0, 0.5, 0.0699], ["N", 0.1667, 0.8333, 0.0699], ["N", 0.0, 0.0, 0.0699], ["N", 0.1667, 0.3333, 0.0699], ["N", 0.3333, 0.6667, 0.0699], ["N", 0.3333, 0.1667, 0.0699], ["N", 0.5, 0.5, 0.0699], ["N", 0.6667, 0.8333, 0.0699], ["N", 0.5, 0.0, 0.0699], ["N", 0.6667, 0.3333, 0.0699], ["N", 0.8333, 0.6667, 0.0699], ["N", 0.8333, 0.1667, 0.0699], ["Ga", 0.0, 0.5, 0.1122], ["Ga", 0.1667, 0.8333, 0.1122], ["Ga", 0.0, 0.0, 0.1122], ["Ga", 0.1667, 0.3333, 0.1122], ["Ga", 0.3333, 0.6667, 0.1122], ["Ga", 0.3333, 0.1667, 0.1122], ["Ga", 0.5, 0.5, 0.1122], ["Ga", 0.6667, 0.8333, 0.1122], ["Ga", 0.5, 0.0, 0.1122], ["Ga", 0.6667, 0.3333, 0.1122], ["Ga", 0.8333, 0.6667, 0.1122], ["Ga", 0.8333, 0.1667, 0.1122], ["N", 0.1667, 0.6667, 0.126], ["N", 0.3333, 1.0, 0.126], ["N", 0.1667, 0.1667, 0.126], ["N", 0.3333, 0.5, 0.126], ["N", 0.5, 0.8333, 0.126], ["N", 0.5, 0.3333, 0.126], ["N", 0.6667, 0.6667, 0.126], ["N", 0.8333, 1.0, 0.126], ["N", 0.6667, 0.1667, 0.126], ["N", 0.8333, 0.5, 0.126], ["N", 0.0, 0.8333, 0.126], ["N", 1.0, 0.3333, 0.126], ["Ga", 0.1667, 0.6667, 0.1683], ["Ga", 0.3333, 1.0, 0.1683], ["Ga", 0.1667, 0.1667, 0.1683], ["Ga", 0.3333, 0.5, 0.1683], ["Ga", 0.5, 0.8333, 0.1683], ["Ga", 0.5, 0.3333, 0.1683], ["Ga", 0.6667, 0.6667, 0.1683], ["Ga", 0.8333, 1.0, 0.1683], ["Ga", 0.6667, 0.1667, 0.1683], ["Ga", 0.8333, 0.5, 0.1683], ["Ga", 0.0, 0.8333, 0.1683], ["Ga", 1.0, 0.3333, 0.1683], ["N", 0.0, 0.5, 0.1821], ["N", 0.1667, 0.8333, 0.1821], ["N", 0.0, 0.0, 0.1821], ["N", 0.1667, 0.3333, 0.1821], ["N", 0.3333, 0.6667, 0.1821], ["N", 0.3333, 0.1667, 0.1821], ["N", 0.5, 0.5, 0.1821], ["N", 0.6667, 0.8333, 0.1821], ["N", 0.5, 0.0, 0.1821], ["N", 0.6667, 0.3333, 0.1821], ["N", 0.8333, 0.6667, 0.1821], ["N", 0.8333, 0.1667, 0.1821], ["Ga", 0.0, 0.5, 0.2244], ["Ga", 0.1667, 0.8333, 0.2244], ["Ga", 0.0, 0.0, 0.2244], ["Ga", 0.1667, 0.3333, 0.2244], ["Ga", 0.3333, 0.6667, 0.2244], ["Ga", 0.3333, 0.1667, 0.2244], ["Ga", 0.5, 0.5, 0.2244], ["Ga", 0.6667, 0.8333, 0.2244], ["Ga", 0.5, 0.0, 0.2244], ["Ga", 0.6667, 0.3333, 0.2244], ["Ga", 0.8333, 0.6667, 0.2244], ["Ga", 0.8333, 0.1667, 0.2244], ["N", 0.1667, 0.6667, 0.2382], ["N", 0.3333, 1.0, 0.2382], ["N", 0.1667, 0.1667, 0.2382], ["N", 0.3333, 0.5, 0.2382], ["N", 0.5, 0.8333, 0.2382], ["N", 0.5, 0.3333, 0.2382], ["N", 0.6667, 0.6667, 0.2382], ["N", 0.8333, 1.0, 0.2382], ["N", 0.6667, 0.1667, 0.2382], ["N", 0.8333, 0.5, 0.2382], ["N", 0.0, 0.8333, 0.2382], ["N", 1.0, 0.3333, 0.2382], ["H", 0.3333, 1.0, 0.2602], ["H", 0.1667, 0.1667, 0.2602], ["H", 0.3333, 0.5, 0.2602], ["H", 0.5, 0.8333, 0.2602], ["H", 0.6667, 0.6667, 0.2602], ["H", 0.6667, 0.1667, 0.2602], ["H", 0.8333, 0.5, 0.2602], ["H", 0.0, 0.8333, 0.2602], ["H", 1.0, 0.3333, 0.2602], ["O", 0.0333, 0.4392, 0.7506], ["Y", 0.18, 0.1, 0.8349], ["O", 0.174, 0.3224, 0.7194], ["Si", 0.1458, 0.6331, 0.656], ["N", 0.6435, 0.4595, 0.9203], ["N", 0.6114, 0.9107, 0.8481], ["Y", 0.4518, 0.1284, 0.6756], ["Si", 0.4703, 0.8196, 0.9477], ["N", 0.8063, 0.4293, 0.7189], ["Si", 0.8639, 0.3457, 0.7395], ["Y", 0.141, 0.924, 0.7657], ["N", 0.8324, 0.7533, 0.9606], ["Si", 0.99, 0.8765, 0.9495], ["Si", 0.767, 0.9728, 0.8309], ["N", 0.3218, 0.68, 0.9603], ["O", 0.8543, 0.208, 0.7181], ["O", 0.7458, 0.8526, 0.8064], ["Si", 0.7814, 0.5343, 0.8976], ["Y", 0.0102, 0.284, 0.8552], ["Y", 0.4424, 0.3766, 0.8785], ["N", 0.2353, 0.1297, 0.691], ["O", 0.1584, 0.1134, 0.7492], ["O", 0.1709, 0.7, 0.8718], ["Si", 0.5013, 0.1011, 0.9367], ["O", 0.3988, 0.7598, 0.8109], ["Si", 0.4432, 0.0973, 0.7877], ["O", 0.1145, 0.8369, 0.9592], ["N", 0.8615, 0.023, 0.7604], ["O", 0.489, 0.999, 0.6461], ["Y", 0.1651, 0.8222, 0.9106], ["O", 0.6506, 0.3033, 0.6511], ["Y", 0.7464, 0.2644, 0.8126], ["O", 0.4832, 0.8296, 0.9132], ["Si", 0.4802, 0.9061, 0.8284], ["O", 0.8856, 0.0019, 0.8556], ["O", 0.5265, 0.8566, 0.7502], ["O", 0.975, 0.0653, 0.7062], ["O", 0.0001, 0.5071, 0.6413], ["O", 0.8422, 0.191, 0.6468], ["O", 0.26, 0.7263, 0.7476], ["O", 0.1894, 0.2933, 0.6462], ["O", 0.1049, 0.5872, 0.6894], ["O", 0.1781, 0.3768, 0.9585], ["O", 0.6031, 0.8127, 0.9614], ["O", 0.3638, 0.2866, 0.9243], ["Y", 0.5212, 0.6787, 0.7868], ["Y", 0.2214, 0.5361, 0.7202], ["Si", 0.3943, 0.8839, 0.7393], ["O", 0.5611, 0.5326, 0.647], ["Y", 0.8908, 0.3252, 0.9294], ["O", 0.8218, 0.1843, 0.9623], ["Y", 0.3458, 0.6489, 0.8796], ["O", 0.8024, 0.2582, 0.7689], ["Si", 0.1928, 0.154, 0.6569], ["O", 0.1267, 0.2572, 0.8188], ["N", 0.6745, 0.8163, 0.648], ["O", 0.7623, 0.8488, 0.9048], ["O", 0.9854, 0.4026, 0.8151], ["O", 0.2986, 0.0554, 0.8047], ["O", 0.639, 0.7037, 0.7452], ["O", 0.5647, 0.2743, 0.8645], ["Si", 0.2769, 0.4096, 0.8187], ["Y", 0.0103, 0.2463, 0.7796], ["O", 0.1754, 0.5231, 0.9127], ["O", 0.364, 0.9126, 0.8491], ["Y", 0.892, 0.817, 0.8759], ["O", 0.0416, 0.9345, 0.9157], ["N", 0.3946, 0.3558, 0.8272], ["O", 0.4966, 0.9757, 0.9603], ["O", 0.84, 0.6864, 0.6433], ["Si", 0.676, 0.2532, 0.8821], ["O", 0.1437, 0.7811, 0.6473], ["Y", 0.4766, 0.817, 0.6677], ["O", 0.6109, 0.5439, 0.7932], ["Y", 0.6356, 0.6693, 0.9301], ["N", 0.035, 0.0088, 0.6471], ["N", 0.6411, 0.1614, 0.9137], ["O", 0.5393, 0.042, 0.8067], ["Y", 0.1629, 0.5963, 0.7922], ["N", 0.3835, 0.0082, 0.7569], ["O", 0.7362, 0.5951, 0.8702], ["Si", 0.8782, 0.9091, 0.7823], ["N", 0.2978, 0.65, 0.6459], ["O", 0.7617, 0.2011, 0.8614], ["O", 0.42, 0.9253, 0.7043], ["O", 0.3532, 0.0148, 0.9212], ["O", 0.5061, 0.4825, 0.9635], ["Y", 0.1315, 0.1805, 0.9202], ["O", 0.8926, 0.7802, 0.7705], ["Si", 0.8476, 0.058, 0.727], ["Y", 0.0167, 0.8309, 0.6784], ["O", 0.1976, 0.2217, 0.8757], ["O", 0.9285, 0.6681, 0.9075], ["O", 0.8186, 0.4101, 0.8901], ["O", 0.4675, 0.5675, 0.8959], ["O", 0.0223, 0.7957, 0.7226], ["O", 0.0223, 0.9927, 0.8008], ["O", 0.8395, 0.1242, 0.8151], ["Si", 0.5186, 0.3868, 0.8028], ["O", 0.7089, 0.9321, 0.7085], ["O", 0.3268, 0.1496, 0.6411], ["O", 0.1219, 0.8978, 0.8612], ["O", 0.1333, 0.7552, 0.8147], ["N", 0.5581, 0.2722, 0.7907], ["Si", 0.6969, 0.676, 0.658], ["O", 0.9519, 0.2051, 0.9029], ["O", 0.0373, 0.5065, 0.9597], ["N", 0.5135, 0.23, 0.963], ["O", 0.7605, 0.7025, 0.691], ["O", 0.4571, 0.6867, 0.7062], ["N", 0.2928, 0.4915, 0.7871], ["Si", 0.1889, 0.526, 0.9472], ["Y", 0.7126, 0.0033, 0.8929], ["Si", 0.1921, 0.811, 0.8464], ["O", 0.0386, 0.0346, 0.9626], ["Si", 0.5088, 0.3632, 0.9425], ["O", 0.248, 0.4814, 0.8474], ["Y", 0.8528, 0.0214, 0.6642], ["Si", 0.1528, 0.1672, 0.7174], ["Y", 0.8463, 0.3687, 0.6743], ["Y", 0.8072, 0.6371, 0.7334], ["Si", 0.5874, 0.7897, 0.7265]]}, "definitions": "The barrier for holes is the channel's valence edge less the insulator's, and that for electrons is the insulator's conduction edge less the channel's. By our own rule, the glass's valence edge passes over one filled level for every 20 anions, which in oxides usually puts it 0.2 to 0.7 eV under the highest, and with nitrogen can put it further. Its conduction edge passes over up to as many empty levels that are spread over fewer than ten atoms.", "run_times": ["r²SCAN and HSE06 on the channel's crystal (4 atoms): 11 s on 16 vCPUs (Intel Xeon).", "melt, quench and vibrations of the glass with PET-MAD, 6 runs (109 atoms): 2,587 to 2,685 s each on 4 vCPUs (AMD EPYC).", "r²SCAN relaxation of the glass in the DFT code, 6 runs (109 atoms): 189 to 656 s each on 16 vCPUs (AMD EPYC, Intel Xeon).", "levels of the glass in the DFT code, once with HSE06 and twice with dielectric-dependent PBE0, 6 runs (109 atoms): 185 to 458 s each on 16 vCPUs (AMD EPYC, Intel Xeon).", "melt and quench of the insulator on the channel with PET-MAD, 10 runs (290 atoms): 515 to 1,309 s each on 16 vCPUs (AMD EPYC, Intel Xeon).", "r²SCAN relaxation of the stack in the DFT code, 10 runs (380 atoms): 446 to 1,034 s each on 16 vCPUs (Intel Xeon)."]}